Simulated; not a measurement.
{"defect": "interstitial H", "place": "1.6 Å into the amorphous ZrO₂ from interface 2, amorphous ZrO₂ over amorphous Al₂O₃", "stack": "amorphous ZrO₂ on amorphous Al₂O₃", "series": ["interstitial H in a stack of amorphous ZrO₂ on amorphous Al₂O₃, by its depth at interface 2, amorphous ZrO₂ over amorphous Al₂O₃"], "model": "The clean cell has 250 atoms and is 11.0 × 11.0 Å in the plane. It repeats 12 Å of amorphous ZrO₂ and 11 Å of amorphous Al₂O₃, with no vacuum. The periodic stack has 12 Å of amorphous ZrO₂ and 11 Å of amorphous Al₂O₃, with two abrupt interfaces and no hydrogen. Both glasses were melted and quenched together, with walls to keep their cations from mixing, on the learned potential NEP89, and then annealed on the learned potential PET-MAD, while a restraint kept the layers from polarising along the normal. This one was chosen from 8 that r²SCAN relaxed, by their energies, gaps, built-in fields and odd coordinations. It was made with Hf, of which Zr then replaced all. r²SCAN aged it by keeping whichever of 294 local disturbances lowered it, and relaxed its atoms and its period at a fixed area. The glass rearranged a little on that replacement, with atoms moving by up to 1.3 Å. It is one model of many possible local structures.", "method": "Plane-wave PAW DFT in our DFT code, with waves that fade out about a cutoff of 510 eV and end at 561, the one k-point (¼, ¼, ¼) and 0.01 eV of Gaussian smearing. The meta-GGA r²SCAN and the screened hybrid HSE06 each relaxed all the atoms, at a fixed lattice. The learned potential PET-MAD, which knows no charge, relaxed 70 starts near this site and proposed 28 forms. Rough neutral single points, and then the relaxed states' orbitals, suggested which charges could be stable with the Fermi level between about 0.0 and 5.8 eV on HSE06's scale below. No charge past ±4 was tried, nor past ±2 in a cell that differs from the clean one only by an O atom or an added H. r²SCAN relaxed the likeliest forms, and some that were built by rule, with the charge +1, 0 or −1. In each charge that it held, it also relaxed any new form among the lowest two that another learned potential found from those forms and 32 or more distortions. That search had two rounds, whose starts and forms are counted together, repeats included. The second had more and other distortions, and handed up to twice as many forms to r²SCAN. HSE06 relaxed the lowest of them and further starts, with the charge +1, 0 or −1. Each charge's lowest state was then solved again, in every functional, with a free spin and a search for lower electronic states. A charge counts only if it stays at the defect. Its periodic images are removed by this study's own solution of Komsa and Pasquarello's model, with a Gaussian charge and a fitted dipole between layers of calculated permittivity, lined up at the far atoms. As a check, HSE06 relaxed each state again in a cell of twice the area, without that search. A layer's band edges are calculated apart, in the same functional on a k-mesh, and lined up by the potential at its inner atoms. They are the bulk material's, and lack a thin layer's confinement, though a monolayer's are those of the lone sheet. A crystal's have r²SCAN's shift from spin–orbit coupling, which nothing else has, and a glass's lie in the tails of its bands. No energy has vibrations or temperature.", "known_errors": "Against 10 measured levels of dangling bonds at Si and SiC under SiO₂, HSE06 was 0.58 eV off on average (28% of the gap). That failed our check, as it did no better between like cases than predicting no change. On Si its +1/0 levels were on average 0.31 eV too low (28%), and its 0/−1 levels 0.13 eV too high (12%). On SiC those of a C adatom over a second-layer C, which may not be the measured centre, were 2.01 eV too high (62%). Against 46 measured levels of main-group defects in bulk crystals, placed in the middle of such stacks' channels, HSE06 gave a value for 43, and was 0.13 eV off on average (7% of the gap). That missed our marks, but beat predicting no change between like cases. Against 24 measured levels of transition metals placed likewise, HSE06 was 0.18 eV off on average (13% of the gap). That passed our check. Against 9 measured levels in insulators, which are less surely assigned, HSE06 gave a value for 7, and was 0.54 eV off on average (8% of the insulator's calculated gap), mostly too low. That missed our marks, but beat predicting no change between like cases. Against 36 measured valence offsets at insulators, HSE06 was 0.73 eV off on average (36% of their size), mostly too low. That missed our marks, but beat predicting no change between like cases. HSE06's isotropic hyperfine couplings were a median of 22% from 9 measured ones. That missed our marks, but beat predicting no change between like cases. A 4×4 k-mesh moved r²SCAN's formation energies of seven defects by up to 0.03 eV (about 1%) in a stack on Si that is 12 Å wide, and a Si vacancy's by 0.18 eV (about 5%) in one of 11 Å. The search for forms had one round unless the method says two, and it can miss a lower one, above all in a glass. After one round, a harder search put some charge over 0.1 eV lower in r²SCAN in 18 of 70 random defects, by 0.55 eV on average (19% of those formation energies) and up to 1.3. After two, a third round did so in 8 of 50 others, by 0.47 eV on average (23% of those formation energies) and up to 1.0. A state with fewer than two unpaired electrons had our DFT code's light search for lower electronic states, and its standard one lowered none of 180 such states. In 139 defects, VASP's r²SCAN levels on the same structures differed by 0.02 eV on average (0.8% of the first layer's HSE06 gap).", "notes": ["In charge 0 the atoms ended in different forms in HSE06 and r²SCAN, so part of their difference is one of structure.", "In HSE06's charge 0 the H is no atom or hydride, but still a proton on an anion, and each electron beyond charge +1 lies on the stack's own atoms beside it.", "In charge +1 it lies 0.4 Å into the amorphous Al₂O₃ from interface 2, amorphous ZrO₂ over amorphous Al₂O₃.", "In charge −1 it lies 0.1 Å into the amorphous ZrO₂ from interface 2, amorphous ZrO₂ over amorphous Al₂O₃.", "In HSE06 the valence band of amorphous Al₂O₃ reaches into the gap of amorphous ZrO₂, to 0.39 eV, so a level or a Fermi level under that lies in that band.", "In the cell of twice the area, the stack rearranged far from the defect in charge −1, so that gives no check."], "conventions": "Edges, levels and orbitals count from each functional's own valence edge of amorphous ZrO₂, where that layer comes nearest to the defect. A formation energy has the Fermi level there, and exchanges atoms with H₂ molecules. Atoms keep their numbers in the clean stack. The near atoms' places count from the defect's centre, with z across the layers. Each is at its periodic image nearest that, so a bond may cross the cell's edge. An IAO charge is an atom's charge in our DFT code's intrinsic atomic orbitals. A distortion includes any shift of whole layers against each other, which so small a cell can exaggerate.", "band_edges_eV": {"HSE06": {"amorphous ZrO₂": {"valence": 0.0, "conduction": 5.06}, "amorphous Al₂O₃": {"valence": 0.39, "conduction": 5.83}}, "HISS": {"amorphous ZrO₂": {"valence": 0.0, "conduction": 5.85}, "amorphous Al₂O₃": {"valence": 0.31, "conduction": 6.82}}, "TASK": {"amorphous ZrO₂": {"valence": 0.0, "conduction": 4.67}, "amorphous Al₂O₃": {"valence": 0.49, "conduction": 6.61}}, "r²SCAN": {"amorphous ZrO₂": {"valence": 0.0, "conduction": 3.99}, "amorphous Al₂O₃": {"valence": 0.53, "conduction": 4.9}}}, "lowest held charges as the Fermi level rises through the gap of amorphous ZrO₂": {"HSE06": ["+1", "−1"], "HISS": ["+1", "−1"], "TASK": ["+1", "−1"], "r²SCAN": ["+1", "−1"]}, "charge_transition_levels": [{"charges": "+1/0", "eV": {"HSE06": 4.85, "HISS": 5.46, "TASK": 4.49, "r²SCAN": 4.02}, "against amorphous ZrO₂": {"in the gap": ["HSE06", "HISS", "TASK"], "over the conduction edge": ["r²SCAN"]}, "in_HSE06": {"both_charges_can_be_the_lowest": false, "mass_weighted_distortion_angstrom_root_u": 8.2, "note": "The two charges differ in their bonds, so the distortion and any relaxation energy include that rebonding, which may have a barrier.", "from the edges of amorphous ZrO₂, eV": {"over_valence": 4.85, "under_conduction": 0.22}, "from the edges of amorphous Al₂O₃, eV": {"over_valence": 4.46, "under_conduction": 0.98}, "at the fixed atoms of charge 0": {"vertical_level_eV": 3.29, "relaxation_energy_eV": 1.55}, "eV in a cell of twice the area": 4.87}}, {"charges": "+1/−1", "eV": {"HSE06": 3.56, "HISS": 4.12, "TASK": 3.02, "r²SCAN": 2.75}, "against amorphous ZrO₂": {"in the gap": ["HSE06", "HISS", "TASK", "r²SCAN"]}, "in_HSE06": {"both_charges_can_be_the_lowest": true, "note": "The two charges differ in their bonds, so the distortion and any relaxation energy include that rebonding, which may have a barrier.", "from the edges of amorphous ZrO₂, eV": {"over_valence": 3.56, "under_conduction": 1.51}, "from the edges of amorphous Al₂O₃, eV": {"over_valence": 3.17, "under_conduction": 2.27}}}, {"charges": "0/−1", "eV": {"HSE06": 2.27, "HISS": 2.78, "TASK": 1.54, "r²SCAN": 1.49}, "against amorphous ZrO₂": {"in the gap": ["HSE06", "HISS", "TASK", "r²SCAN"]}, "in_HSE06": {"both_charges_can_be_the_lowest": false, "note": "The two charges differ in their bonds, so the distortion and any relaxation energy include that rebonding, which may have a barrier.", "from the edges of amorphous ZrO₂, eV": {"over_valence": 2.27, "under_conduction": 2.8}, "from the edges of amorphous Al₂O₃, eV": {"over_valence": 1.88, "under_conduction": 3.56}, "at the fixed atoms of charge −1": {"vertical_level_eV": 0.29, "relaxation_energy_eV": 1.97}}}], "U = E(q+1) + E(q−1) − 2E(q), in eV, by q": {"0": {"HSE06": -2.58, "HISS": -2.69, "TASK": -2.96, "r²SCAN": -2.53}}, "charge_states": [{"charge": "+1", "formation_energy_eV": {"HSE06": -2.96, "HISS": -3.54, "r²SCAN": -2.1}, "in_HSE06": {"net_spin_moment_mu_B": 0, "atoms": [{"atom": "H251", "bonds_angstrom": {"O113": 0.965}, "iao_charge": 0.38}, {"atom": "Zr3", "bonds_angstrom": {"O46": 2.07, "O219": 2.076, "O175": 2.103, "O184": 2.132, "O75": 2.221, "O86": 2.307, "O207": 2.312}, "iao_charge": 1.58, "iao_charge_in_the_clean_stack": 1.58}, {"atom": "O199", "bonds_angstrom": {"Zr35": 2.056, "Zr25": 2.199, "Zr20": 2.221}, "bond_angles_degrees": [101.2, 105.0, 145.9], "iao_charge": -0.81, "iao_charge_in_the_clean_stack": -0.86}, {"atom": "Zr7", "bonds_angstrom": {"O249": 2.031, "O84": 2.052, "O207": 2.088, "O102": 2.098, "O114": 2.247, "O193": 2.332, "O52": 2.456}, "iao_charge": 1.56, "iao_charge_in_the_clean_stack": 1.57}, {"atom": "O109", "bonds_angstrom": {"Zr18": 2.003, "Zr30": 2.052, "Al170": 2.079}, "bond_angles_degrees": [95.3, 95.6, 136.5], "iao_charge": -0.78, "iao_charge_in_the_clean_stack": -0.8}, {"atom": "Zr28", "bonds_angstrom": {"O222": 1.979, "O57": 2.009, "O58": 2.046, "O89": 2.062, "O79": 2.117, "O90": 2.514}, "iao_charge": 1.61, "iao_charge_in_the_clean_stack": 1.62}, {"atom": "O184", "bonds_angstrom": {"Zr37": 2.042, "Zr36": 2.118, "Zr3": 2.132}, "bond_angles_degrees": [93.5, 108.2, 135.9], "iao_charge": -0.76, "iao_charge_in_the_clean_stack": -0.79}, {"atom": "Zr36", "bonds_angstrom": {"O47": 2.032, "O51": 2.063, "O89": 2.067, "O175": 2.117, "O184": 2.118, "O75": 2.291}, "iao_charge": 1.61, "iao_charge_in_the_clean_stack": 1.62}], "new_bonds_angstrom": {"Zr9–O237": 2.3, "O109–Al170": 2.08, "O113–H251": 0.96, "O115–Al126": 2.22}, "broken_bonds_angstrom": {"Zr3–O199": 2.84, "Zr7–O109": 3.1, "Zr28–O184": 2.96, "Zr36–O237": 3.0, "Zr38–O46": 3.04, "O86–Al161": 2.8}, "largest_move_of_a_host_atom_angstrom": {"within 5 Å": 0.56, "beyond": 0.55}, "included_correction_for_periodic_images_eV": 0.06, "near_atoms_angstrom": {"O193": [-0.13, -1.11, 0.17], "O102": [0.54, 1.52, 0.86], "Zr7": [0.91, -0.18, 2.04], "Zr34": [-1.98, -0.95, -0.54], "O230": [-1.31, 0.36, -1.95], "O42": [-2.1, 1.04, 0.37], "O109": [2.38, -0.09, -0.69], "Zr18": [1.57, -1.92, -0.58], "Zr30": [1.68, 1.83, -0.87], "Zr32": [-1.78, 2.24, -1.22], "O207": [2.06, -1.83, 1.47], "O249": [-0.44, -1.45, 2.85], "Zr1": [-1.23, 2.31, 1.96], "O187": [0.13, 2.8, -1.7], "O177": [1.98, 1.18, -2.77], "O87": [-3.27, -1.18, 1.04], "O114": [0.11, 1.41, 3.41], "O84": [2.64, 0.8, 2.55], "O113": [0.5, -3.73, -1.29], "Al170": [2.99, -0.26, -2.67], "H251": [-0.07, -3.51, -2.04], "O46": [3.28, -3.01, -0.49], "O52": [1.94, -1.23, 4.0], "Zr37": [-3.45, -3.1, 1.68], "Zr3": [4.21, -2.67, 1.33], "O219": [5.12, -0.96, 0.58], "O57": [-1.94, 3.82, 3.12], "O75": [2.97, -3.95, 2.66], "O79": [-2.5, -4.91, 1.81], "O175": [4.43, -1.9, 3.27], "Zr35": [4.6, 3.79, 0.59], "Zr20": [1.95, 5.4, 1.73], "O86": [-5.13, -3.27, -0.16], "Zr25": [4.6, -4.45, -1.35], "O199": [3.76, -5.34, 0.48], "O222": [-4.78, 4.34, 1.48], "Zr28": [-3.67, 4.83, 3.05], "O184": [-5.27, -3.78, 2.33], "O58": [-4.66, 3.35, 4.05], "Zr36": [4.69, -3.8, 4.17], "O90": [-2.23, -5.16, 4.85], "O51": [3.82, 5.44, 4.81], "O89": [-4.73, -5.1, 4.46], "O47": [-5.37, -2.94, 5.75]}}, "change of HSE06's formation energy in a cell of twice the area, eV": -0.09, "higher_forms_without_the_electronic_search": {"r²SCAN": [{"eV_higher": 0.34, "net_spin_moment_mu_B": 0, "new_bonds_angstrom": {"O193–H251": 0.97}}, {"eV_higher": 0.46, "net_spin_moment_mu_B": 0, "new_bonds_angstrom": {"Zr18–H251": 2.24, "O109–H251": 0.99}, "broken_bonds_angstrom": {"O86–Al161": 2.67}}, {"eV_higher": 0.52, "net_spin_moment_mu_B": 0, "new_bonds_angstrom": {"Zr9–O237": 2.32, "O230–H251": 0.97}, "broken_bonds_angstrom": {"Zr36–O237": 2.98, "O86–Al161": 2.7}}, {"eV_higher": 0.55, "net_spin_moment_mu_B": 0, "new_bonds_angstrom": {"O109–Al170": 1.98, "O177–H251": 0.98}, "broken_bonds_angstrom": {"Zr7–O109": 3.17}}]}}, {"charge": "0", "formation_energy_eV": {"HSE06": 1.89, "HISS": 1.92, "r²SCAN": 1.92}, "in_HSE06": {"net_spin_moment_mu_B": 1, "atoms": [{"atom": "H251", "bonds_angstrom": {"O193": 0.982, "Zr7": 2.41}, "bond_angles_degrees": [85.3], "iao_charge": 0.36}, {"atom": "Zr7", "bonds_angstrom": {"O249": 2.053, "O84": 2.096, "O102": 2.171, "O114": 2.176, "O207": 2.265, "O52": 2.284, "H251": 2.41}, "iao_charge": 1.38, "iao_charge_in_the_clean_stack": 1.57}, {"atom": "Zr1", "bonds_angstrom": {"O57": 2.088, "O105": 2.116, "O97": 2.13, "O102": 2.205, "O114": 2.227, "O42": 2.234, "O43": 2.569}, "iao_charge": 1.45, "iao_charge_in_the_clean_stack": 1.59}, {"atom": "O109", "bonds_angstrom": {"Al170": 2.023, "Zr30": 2.028, "Zr18": 2.074}, "bond_angles_degrees": [95.7, 96.3, 140.8], "iao_charge": -0.83, "iao_charge_in_the_clean_stack": -0.8}, {"atom": "Zr28", "bonds_angstrom": {"O57": 1.986, "O222": 1.994, "O58": 2.06, "O89": 2.084, "O79": 2.119, "O90": 2.438}, "iao_charge": 1.61, "iao_charge_in_the_clean_stack": 1.62}, {"atom": "O184", "bonds_angstrom": {"Zr37": 2.051, "Zr3": 2.091, "Zr36": 2.134}, "bond_angles_degrees": [92.3, 113.5, 134.7], "iao_charge": -0.76, "iao_charge_in_the_clean_stack": -0.79}, {"atom": "Zr36", "bonds_angstrom": {"O47": 2.031, "O89": 2.054, "O51": 2.056, "O175": 2.121, "O184": 2.134, "O75": 2.281}, "iao_charge": 1.61, "iao_charge_in_the_clean_stack": 1.62}, {"atom": "O237", "bonds_angstrom": {"Zr29": 2.156, "Zr14": 2.249, "Zr9": 2.287}, "bond_angles_degrees": [98.1, 101.8, 136.7], "iao_charge": -0.89, "iao_charge_in_the_clean_stack": -0.89}], "new_bonds_angstrom": {"Zr7–H251": 2.41, "Zr9–O237": 2.29, "O109–Al170": 2.02, "O193–H251": 0.98}, "broken_bonds_angstrom": {"Zr7–O109": 3.36, "Zr28–O184": 3.11, "Zr36–O237": 3.02}, "largest_move_of_a_host_atom_angstrom": {"within 5 Å": 0.61, "beyond": 0.55}, "hirshfeld_spins": {"Zr7": 0.38, "Zr1": 0.34}, "hyperfine_couplings_MHz": [{"atom": "Zr7", "isotope": "Zr-91", "isotropic": 36.0, "principal_values": [7.7, 43.8, 56.4]}, {"atom": "Zr1", "isotope": "Zr-91", "isotropic": 16.9, "principal_values": [-8.3, 20.2, 38.6]}, {"atom": "O114", "isotope": "O-17", "isotropic": 3.5, "principal_values": [-3.2, 5.1, 8.5]}, {"atom": "O102", "isotope": "O-17", "isotropic": 2.3, "principal_values": [-4.1, 4.5, 6.5]}], "localised_orbitals": [{"eV": 3.6, "spin": "up", "filling": 1.0, "share_on_the_near_atoms": 0.78, "largest_shares": {"Zr7": 0.31, "Zr1": 0.28, "O114": 0.06, "O102": 0.05}}], "included_correction_for_periodic_images_eV": 0.0, "near_atoms_angstrom": {"H251": [0.0, 0.0, 0.0], "O193": [-0.16, -0.97, 0.08], "O102": [0.58, 1.45, 0.81], "Zr7": [0.86, -0.16, 2.25], "O230": [-1.36, 0.34, -1.96], "O42": [-2.17, 1.03, 0.32], "Zr34": [-2.18, -0.99, -0.64], "O109": [2.37, -0.08, -0.75], "Zr18": [1.62, -2.01, -0.6], "Zr30": [1.74, 1.85, -0.88], "Zr32": [-1.79, 2.25, -1.22], "O207": [2.03, -1.93, 1.46], "Zr1": [-1.16, 2.2, 1.93], "O187": [0.15, 2.74, -1.71], "O249": [-0.48, -1.6, 2.84], "O87": [-3.2, -1.16, 1.11], "O177": [2.02, 1.24, -2.79], "O84": [2.67, 0.83, 2.6], "O114": [0.19, 1.46, 3.54], "O105": [-1.41, 3.63, 0.39], "Al170": [2.96, -0.24, -2.68], "O97": [-3.11, 1.56, 2.5], "O52": [1.88, -1.21, 4.0], "O43": [0.64, 3.92, 2.55], "Zr37": [-3.47, -3.1, 1.66], "Zr3": [4.1, -2.68, 1.42], "O57": [-1.87, 3.78, 3.1], "O75": [2.95, -3.99, 2.71], "O79": [-2.51, -4.89, 1.75], "O175": [4.37, -1.91, 3.34], "Zr9": [1.42, -1.43, 6.02], "O222": [-4.76, 4.35, 1.5], "Zr28": [-3.58, 4.8, 3.04], "O184": [-5.32, -3.74, 2.29], "O58": [-4.6, 3.34, 4.06], "Zr36": [4.69, -3.84, 4.17], "O90": [-2.22, -5.21, 4.81], "O237": [2.53, -3.42, 6.23], "O51": [3.82, 5.42, 4.84], "O89": [-4.72, -5.12, 4.41], "Zr14": [2.05, 5.4, 5.97], "O47": [-5.37, -2.96, 5.75], "Zr29": [2.96, -3.46, 8.35]}}, "change of HSE06's formation energy in a cell of twice the area, eV": -0.06, "higher_forms_without_the_electronic_search": {"HSE06": [{"eV_higher": 0.06, "net_spin_moment_mu_B": 1, "new_bonds_angstrom": {"Zr9–O237": 2.3, "Zr18–H251": 2.25, "O109–H251": 0.98}, "broken_bonds_angstrom": {"Zr36–O237": 3.06}}], "r²SCAN": [{"eV_higher": 0.03, "net_spin_moment_mu_B": 1, "new_bonds_angstrom": {"Zr7–H251": 2.42, "Zr9–O237": 2.31, "O109–Al170": 2.03, "O193–H251": 0.98}, "broken_bonds_angstrom": {"Zr7–O109": 3.33, "Zr28–O184": 2.99, "Zr36–O237": 2.95}}, {"eV_higher": 0.35, "net_spin_moment_mu_B": 1, "new_bonds_angstrom": {"Zr9–O237": 2.3, "Zr18–H251": 2.25, "Zr34–H251": 2.32, "O109–Al170": 2.03}, "broken_bonds_angstrom": {"Zr7–O109": 3.11, "Zr28–O184": 2.87, "Zr36–O237": 2.99, "Zr38–O46": 3.0, "O86–Al161": 2.78}}]}}, {"charge": "−1", "formation_energy_eV": {"HSE06": 4.16, "HISS": 4.7, "r²SCAN": 3.41}, "in_HSE06": {"net_spin_moment_mu_B": 0, "atoms": [{"atom": "H251", "bonds_angstrom": {"Zr34": 1.935, "Zr18": 2.019}, "bond_angles_degrees": [113.9], "iao_charge": -0.25}, {"atom": "Zr3", "bonds_angstrom": {"O46": 2.039, "O219": 2.066, "O175": 2.145, "O184": 2.186, "O75": 2.26, "O207": 2.277, "O86": 2.292}, "iao_charge": 1.59, "iao_charge_in_the_clean_stack": 1.58}, {"atom": "O199", "bonds_angstrom": {"Zr35": 2.058, "Zr20": 2.179, "Zr25": 2.219}, "bond_angles_degrees": [101.1, 105.7, 145.2], "iao_charge": -0.81, "iao_charge_in_the_clean_stack": -0.86}, {"atom": "Zr7", "bonds_angstrom": {"O249": 2.056, "O84": 2.076, "O207": 2.083, "O193": 2.109, "O102": 2.134, "O114": 2.292, "O52": 2.407}, "iao_charge": 1.55, "iao_charge_in_the_clean_stack": 1.57}, {"atom": "O109", "bonds_angstrom": {"Al170": 1.994, "Zr30": 2.018, "Zr18": 2.167}, "bond_angles_degrees": [96.6, 96.6, 135.4], "iao_charge": -0.83, "iao_charge_in_the_clean_stack": -0.8}, {"atom": "Zr28", "bonds_angstrom": {"O222": 1.964, "O57": 1.999, "O89": 2.073, "O58": 2.074, "O79": 2.086, "O90": 2.579}, "iao_charge": 1.6, "iao_charge_in_the_clean_stack": 1.62}, {"atom": "O184", "bonds_angstrom": {"Zr37": 2.038, "Zr36": 2.08, "Zr3": 2.186}, "bond_angles_degrees": [93.9, 110.3, 133.9], "iao_charge": -0.76, "iao_charge_in_the_clean_stack": -0.79}, {"atom": "Zr36", "bonds_angstrom": {"O47": 2.056, "O51": 2.072, "O89": 2.078, "O184": 2.08, "O175": 2.104, "O75": 2.235}, "iao_charge": 1.6, "iao_charge_in_the_clean_stack": 1.62}], "new_bonds_angstrom": {"Zr9–O237": 2.27, "Zr18–H251": 2.02, "Zr34–H251": 1.93, "O109–Al170": 1.99}, "broken_bonds_angstrom": {"Zr3–O199": 2.87, "Zr7–O109": 3.1, "Zr28–O184": 3.01, "Zr36–O237": 3.1, "Zr38–O46": 3.1, "O86–Al161": 2.85}, "largest_move_of_a_host_atom_angstrom": {"within 5 Å": 0.53, "beyond": 0.57}, "localised_orbitals": [{"eV": 0.77, "spin": "both", "filling": 1.0, "share_on_the_near_atoms": 0.83, "largest_shares": {"H251": 0.39, "O113": 0.14, "O68": 0.07, "O193": 0.06}}], "included_correction_for_periodic_images_eV": 0.04, "near_atoms_angstrom": {"O193": [-0.14, -0.96, 0.43], "O102": [0.63, 1.56, 0.98], "Zr34": [-1.86, -0.99, -0.57], "Zr7": [0.93, -0.23, 2.09], "O42": [-2.07, 1.06, 0.35], "O109": [2.28, -0.16, -0.69], "O230": [-1.31, 0.34, -2.01], "Zr18": [1.27, -2.08, -0.6], "H251": [-0.5, -1.93, -1.56], "Zr30": [1.69, 1.77, -0.82], "Zr32": [-1.8, 2.23, -1.24], "O207": [1.99, -1.92, 1.49], "O187": [0.13, 2.71, -1.69], "Zr1": [-1.17, 2.33, 1.92], "O249": [-0.44, -1.52, 2.92], "O177": [1.97, 1.16, -2.75], "O87": [-3.25, -1.19, 1.04], "O114": [0.12, 1.38, 3.51], "O84": [2.69, 0.77, 2.57], "Al170": [2.92, -0.33, -2.58], "O46": [3.21, -3.0, -0.52], "O52": [1.95, -1.25, 4.02], "Zr37": [-3.45, -3.1, 1.68], "Zr3": [4.14, -2.64, 1.26], "O219": [5.13, -0.95, 0.58], "O57": [-1.9, 3.81, 3.11], "O75": [2.99, -3.97, 2.67], "O79": [-2.49, -4.9, 1.78], "O175": [4.43, -1.9, 3.25], "Zr20": [1.97, 5.34, 1.71], "Zr35": [4.6, 3.77, 0.56], "O86": [-5.2, -3.26, -0.2], "Zr25": [4.53, -4.43, -1.38], "O199": [3.74, -5.37, 0.47], "O222": [-4.77, 4.32, 1.45], "Zr28": [-3.62, 4.82, 2.97], "O184": [-5.28, -3.77, 2.27], "O58": [-4.61, 3.34, 4.04], "Zr36": [4.71, -3.81, 4.09], "O90": [-2.18, -5.18, 4.86], "O89": [-4.7, -5.12, 4.39], "O51": [3.85, 5.45, 4.82], "O47": [-5.36, -2.95, 5.71]}}, "higher_forms_without_the_electronic_search": {"r²SCAN": [{"eV_higher": 0.83, "net_spin_moment_mu_B": 0, "new_bonds_angstrom": {"Zr9–O237": 2.32, "Zr18–H251": 1.98, "Zr30–H251": 2.02, "O71–Al121": 2.22, "O113–Al122": 2.02, "O115–Al168": 2.13}, "broken_bonds_angstrom": {"Zr11–O113": 3.37, "Zr36–O237": 2.92}}, {"eV_higher": 0.87, "net_spin_moment_mu_B": 0, "new_bonds_angstrom": {"Zr18–H251": 1.99, "Zr30–H251": 2.02, "O71–Al121": 2.22, "O113–Al122": 2.01, "O115–Al168": 2.12}, "broken_bonds_angstrom": {"Zr11–O113": 3.39}}, {"eV_higher": 1.17, "net_spin_moment_mu_B": 0, "new_bonds_angstrom": {"Zr21–O102": 2.38, "Zr30–H251": 1.92, "Zr32–H251": 1.97, "Zr36–O52": 2.43}, "broken_bonds_angstrom": {"Zr7–O52": 3.56, "Zr7–O114": 3.0, "Zr36–O184": 3.11}}, {"eV_higher": 1.28, "net_spin_moment_mu_B": 0, "new_bonds_angstrom": {"Zr30–H251": 2.07, "O113–Al122": 2.03, "O115–Al168": 2.11}, "broken_bonds_angstrom": {"Zr11–O113": 3.38}}, {"eV_higher": 1.56, "net_spin_moment_mu_B": 0, "new_bonds_angstrom": {"Zr30–H251": 1.88, "Al170–H251": 1.69}}, {"eV_higher": 2.1, "net_spin_moment_mu_B": 0, "new_bonds_angstrom": {"Zr9–O237": 2.29, "Zr18–O92": 2.77, "Zr18–H251": 2.3, "O109–H251": 0.98}, "broken_bonds_angstrom": {"Zr36–O237": 3.08}}]}}], "agreement_of_the_functionals": {"formation_energies_of_one_sign": "3 of 3"}, "run_times": ["r²SCAN relaxation in our DFT code, 29 runs (250 to 251 atoms): 46 to 1,629 s each on 16 vCPUs (AMD EPYC, Intel Xeon, Intel Xeon 6975P-C).", "search of the defect's forms with the learned potential PET-MAD, 2 runs (251 atoms): 449 to 538 s each on 16 vCPUs (AMD EPYC).", "r²SCAN single point with a search for lower states in our DFT code, 4 runs (250 to 251 atoms): 138 to 257 s each on 16 vCPUs (AMD EPYC, Intel Xeon).", "r²SCAN rough single points on the proposed forms in our DFT code, 5 runs (251 atoms): 66 to 193 s each on 16 vCPUs (AMD EPYC, Intel Xeon).", "relaxations with a learned potential, and not DFT, 6 runs (251 atoms): 8 to 23 s each on one shared H100.", "HSE06 relaxation in our DFT code, 5 runs (250 to 251 atoms): 357 to 1,712 s each on 16 vCPUs (AMD EPYC, AMD EPYC 9755, Intel Xeon).", "HSE06 single point with a search for lower states in our DFT code (250 atoms): 613 s on 32 vCPUs (AMD EPYC).", "HSE06 relaxation in our DFT code, 5 runs (251 to 501 atoms): 23 to 91 s each on one H100.", "HSE06 single point with a search for lower states in our DFT code, 5 runs (251 atoms): 38 to 95 s each on one H100.", "HISS single point with a search for lower states in our DFT code, 3 runs (251 atoms): 53 to 70 s each on one H100.", "HISS single point with a search for lower states in our DFT code (250 atoms): 638 s on 32 vCPUs (AMD EPYC).", "TASK single point with a search for lower states in our DFT code, 3 runs (251 atoms): 13 to 18 s each on one H100.", "TASK single point with a search for lower states in our DFT code (250 atoms): 159 s on 16 vCPUs (AMD EPYC).", "r²SCAN relaxation in our DFT code (250 atoms): 11 s on one H100."]}